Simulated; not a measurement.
{"material": "amorphous Sm₀.₈Zr₀.₂O₁.₁₆N₀.₂₉ on 4H-SiC", "family": "amorphous insulators on GaN and silicon carbide", "design": {"channel": "4H-SiC", "host": "Sm", "guest": "Zr", "share": 0.2, "nitrogen": 0.2}, "what": "one periodic stack of partly crystallised Sm₀.₈Zr₀.₂O₁.₁₆N₀.₂₉ and 4H-SiC(0001), with two interfaces", "formula": "Sm28Zr7C120H24N12O50Si120", "method": "Quenched from the melt with the learned potential PET-MAD, and partly relaxed in r²SCAN (our DFT code) with the channel's inner planes held. The barriers use this stack's line-up, HSE06 edges for the channel, and dielectric-dependent PBE0 edges for the vibrating glass. The channel is two mirrored halves, whose backs are capped with hydrogen and face each other across a gap.", "check_against_measurements": {"summary": "Barriers for holes were compared with 18 photoemission values from three groups, mostly of simple oxides on GaN. A change of insulator within one group's values was 0.63 eV off, against 1.03 eV for predicting no change, but among the metal oxides alone it was hardly better than predicting no change. Barriers for electrons failed the same check (1.6 eV off, no better than no change), and oxynitrides, the interface's own dipole and the other properties are unchecked.", "properties": {"barrier for holes": {"bar": "missed, with an error in a change of 0.63 eV, where 0.5 was allowed and predicting no change gives 1.03", "least_change_taken_as_resolved": "0.65 eV"}}, "failed": {"barrier for electrons": "an error in a change of 1.63 eV, against a bar of 0.50 and 1.60 for predicting no change"}}, "known_limit": "Against 12 measured cases on GaN and SiC, ten of this method's conduction edges were within about 0.8 eV, as often high as low. MgO's was about 3 eV too low, and that of an oxide of Al and Ti 1.5 eV too high. So a change in the barrier for electrons between insulators was no better than predicting none. Where our DFT code holds a lanthanide's 4f shell in the core, it uses pslibrary's PAW files with an added f projector. That projector was set by agreement with VASP, so a repeat in VASP isn't wholly independent.", "caveats": ["The learned potential treated Sm as Y. DFT has Sm with its 4f shell in the core, so the edges leave out any 4f levels.", "By our own rule, a cell is partly crystallised if its cations' strongest Bragg peak is over half a perfect crystal's. Glassy ones have 0.15 to 0.4 of it, and some lie between.", "The hybrid's gaps of these glasses can miss those of real films by about 2 eV either way. Silica's is 9.9 eV against a measured 8.9 (Afanas'ev and Stesmans, 2000), and MgO's barriers on GaN are 2.3 eV for holes and 0.1 for electrons, against a measured 1.2 and 2.8 (Supardan and colleagues, 2019)."], "quench_ps": 13.8, "partly_crystallised": true, "strongest_bragg_peak_of_the_cations": 0.608, "barriers_ev": {"electrons": 0.286, "holes": 0.65}, "r2scan_gap_at_one_k_point_ev": 1.369, "largest_force_left_ev_angstrom": 0.407, "structure_from_learned_potential": {"lattice_angstrom": [[9.228, 5.328, 0.0], [-9.228, 5.328, 0.0], [0.0, 0.0, 44.683]], "sites_fractional": [["Si", 0.0006, 0.5003, 0.6131], ["Si", 0.1639, 0.8271, 0.612], ["Si", 0.0079, 0.004, 0.6161], ["Si", 0.1665, 0.3368, 0.6138], ["Si", 0.3371, 0.6684, 0.6134], ["Si", 0.3355, 0.1717, 0.6092], ["Si", 0.4997, 0.501, 0.6136], ["Si", 0.6676, 0.8341, 0.6147], ["Si", 0.4985, 0.0049, 0.6177], ["Si", 0.6702, 0.3392, 0.6131], ["Si", 0.8354, 0.6691, 0.6141], ["Si", 0.8363, 0.1682, 0.6128], ["C", 0.169, 0.6656, 0.5984], ["C", 0.332, 0.0001, 0.5999], ["C", 0.1672, 0.1705, 0.5991], ["C", 0.334, 0.5004, 0.5991], ["C", 0.5018, 0.8392, 0.6002], ["C", 0.5031, 0.3366, 0.5985], ["C", 0.6668, 0.6671, 0.5995], ["C", 0.8382, 0.0004, 0.6005], ["C", 0.6663, 0.1681, 0.6004], ["C", 0.8353, 0.5029, 0.5986], ["C", 0.0016, 0.8362, 0.5996], ["C", 0.0012, 0.3344, 0.5985], ["Si", 0.167, 0.6663, 0.5568], ["Si", 0.3336, 0.9998, 0.5571], ["Si", 0.1661, 0.167, 0.5568], ["Si", 0.3334, 0.5003, 0.5571], ["Si", 0.5005, 0.8351, 0.5579], ["Si", 0.5007, 0.3342, 0.5565], ["Si", 0.6665, 0.6668, 0.5575], ["Si", 0.8344, 0.9996, 0.5578], ["Si", 0.6662, 0.1662, 0.5577], ["Si", 0.8337, 0.5005, 0.557], ["Si", 0.9997, 0.834, 0.5574], ["Si", 0.0003, 0.3336, 0.5569], ["C", 0.1667, 0.5, 0.543], ["C", 0.3333, 0.8333, 0.543], ["C", 0.1667, 1.0, 0.543], ["C", 0.3333, 0.3333, 0.543], ["C", 0.5, 0.6667, 0.543], ["C", 0.5, 0.1667, 0.543], ["C", 0.6667, 0.5, 0.543], ["C", 0.8333, 0.8333, 0.543], ["C", 0.6667, 1.0, 0.543], ["C", 0.8333, 0.3333, 0.543], ["C", 0.0, 0.6667, 0.543], ["C", 0.0, 0.1667, 0.543], ["Si", 0.1667, 0.5, 0.5006], ["Si", 0.3333, 0.8333, 0.5006], ["Si", 0.1667, 1.0, 0.5006], ["Si", 0.3333, 0.3333, 0.5006], ["Si", 0.5, 0.6667, 0.5006], ["Si", 0.5, 0.1667, 0.5006], ["Si", 0.6667, 0.5, 0.5006], ["Si", 0.8333, 0.8333, 0.5006], ["Si", 0.6667, 1.0, 0.5006], ["Si", 0.8333, 0.3333, 0.5006], ["Si", 0.0, 0.6667, 0.5006], ["Si", 0.0, 0.1667, 0.5006], ["C", 0.1667, 0.6667, 0.4865], ["C", 0.3333, 0.0, 0.4865], ["C", 0.1667, 0.1667, 0.4865], ["C", 0.3333, 0.5, 0.4865], ["C", 0.5, 0.8333, 0.4865], ["C", 0.5, 0.3333, 0.4865], ["C", 0.6667, 0.6667, 0.4865], ["C", 0.8333, 0.0, 0.4865], ["C", 0.6667, 0.1667, 0.4865], ["C", 0.8333, 0.5, 0.4865], ["C", 0.0, 0.8333, 0.4865], ["C", 0.0, 0.3333, 0.4865], ["Si", 0.1667, 0.6667, 0.4442], ["Si", 0.3333, 0.0, 0.4442], ["Si", 0.1667, 0.1667, 0.4442], ["Si", 0.3333, 0.5, 0.4442], ["Si", 0.5, 0.8333, 0.4442], ["Si", 0.5, 0.3333, 0.4442], ["Si", 0.6667, 0.6667, 0.4442], ["Si", 0.8333, 0.0, 0.4442], ["Si", 0.6667, 0.1667, 0.4442], ["Si", 0.8333, 0.5, 0.4442], ["Si", 0.0, 0.8333, 0.4442], ["Si", 0.0, 0.3333, 0.4442], ["C", 1.0, 0.5, 0.4303], ["C", 0.1667, 0.8333, 0.4303], ["C", 0.0, 0.0, 0.4303], ["C", 0.1667, 0.3333, 0.4303], ["C", 0.3333, 0.6667, 0.4303], ["C", 0.3333, 0.1667, 0.4303], ["C", 0.5, 0.5, 0.4303], ["C", 0.6667, 0.8333, 0.4303], ["C", 0.5, 1.0, 0.4303], ["C", 0.6667, 0.3333, 0.4303], ["C", 0.8333, 0.6667, 0.4303], ["C", 0.8333, 0.1667, 0.4303], ["Si", 1.0, 0.5, 0.3879], ["Si", 0.1667, 0.8333, 0.3879], ["Si", 0.0, 0.0, 0.3879], ["Si", 0.1667, 0.3333, 0.3879], ["Si", 0.3333, 0.6667, 0.3879], ["Si", 0.3333, 0.1667, 0.3879], ["Si", 0.5, 0.5, 0.3879], ["Si", 0.6667, 0.8333, 0.3879], ["Si", 0.5, 1.0, 0.3879], ["Si", 0.6667, 0.3333, 0.3879], ["Si", 0.8333, 0.6667, 0.3879], ["Si", 0.8333, 0.1667, 0.3879], ["C", 0.1667, 0.6667, 0.3738], ["C", 0.3333, 0.0, 0.3738], ["C", 0.1667, 0.1667, 0.3738], ["C", 0.3333, 0.5, 0.3738], ["C", 0.5, 0.8333, 0.3738], ["C", 0.5, 0.3333, 0.3738], ["C", 0.6667, 0.6667, 0.3738], ["C", 0.8333, 0.0, 0.3738], ["C", 0.6667, 0.1667, 0.3738], ["C", 0.8333, 0.5, 0.3738], ["C", 0.0, 0.8333, 0.3738], ["C", 0.0, 0.3333, 0.3738], ["H", 0.1667, 0.6667, 0.3498], ["H", 0.3333, 0.0, 0.3498], ["H", 0.1667, 0.1667, 0.3498], ["H", 0.3333, 0.5, 0.3498], ["H", 0.5, 0.8333, 0.3498], ["H", 0.5, 0.3333, 0.3498], ["H", 0.6667, 0.6667, 0.3498], ["H", 0.8333, 0.0, 0.3498], ["H", 0.6667, 0.1667, 0.3498], ["H", 0.8333, 0.5, 0.3498], ["H", 0.0, 0.8333, 0.3498], ["H", 0.0, 0.3333, 0.3498], ["Si", 0.9999, 0.5059, 0.9991], ["Si", 0.1633, 0.83, 0.0041], ["Si", 0.9934, 0.9917, 0.0011], ["Si", 0.1673, 0.341, 0.9996], ["Si", 0.3307, 0.6695, 0.001], ["Si", 0.3237, 0.1684, 0.9931], ["Si", 0.5003, 0.5035, 0.9998], ["Si", 0.6595, 0.8319, 0.9988], ["Si", 0.4979, 0.9996, 0.9984], ["Si", 0.6673, 0.3347, 0.9975], ["Si", 0.8286, 0.6636, 0.0019], ["Si", 0.8408, 0.1661, 0.9997], ["C", 0.1651, 0.6658, 0.016], ["C", 0.3329, 0.0052, 0.0122], ["C", 0.1619, 0.1668, 0.0124], ["C", 0.3336, 0.5036, 0.0145], ["C", 0.4965, 0.8356, 0.0144], ["C", 0.4966, 0.3305, 0.0113], ["C", 0.6649, 0.6689, 0.0149], ["C", 0.8298, 0.9966, 0.0145], ["C", 0.6679, 0.1664, 0.0118], ["C", 0.83, 0.4975, 0.0143], ["C", 0.9968, 0.8297, 0.0159], ["C", 0.9997, 0.3373, 0.014], ["Si", 0.1664, 0.6664, 0.0572], ["Si", 0.3333, 0.0014, 0.0554], ["Si", 0.1667, 0.1671, 0.0553], ["Si", 0.3335, 0.5006, 0.0563], ["Si", 0.4995, 0.834, 0.0562], ["Si", 0.4989, 0.3318, 0.0548], ["Si", 0.6661, 0.6671, 0.0564], ["Si", 0.8326, 0.9994, 0.0563], ["Si", 0.6668, 0.1667, 0.0553], ["Si", 0.8322, 0.4987, 0.0562], ["Si", 0.9997, 0.8328, 0.0574], ["Si", 1.0, 0.334, 0.056], ["C", 0.1667, 0.5, 0.0703], ["C", 0.3333, 0.8333, 0.0703], ["C", 0.1667, 1.0, 0.0703], ["C", 0.3333, 0.3333, 0.0703], ["C", 0.5, 0.6667, 0.0703], ["C", 0.5, 0.1667, 0.0703], ["C", 0.6667, 0.5, 0.0703], ["C", 0.8333, 0.8333, 0.0703], ["C", 0.6667, 1.0, 0.0703], ["C", 0.8333, 0.3333, 0.0703], ["C", 0.0, 0.6667, 0.0703], ["C", 0.0, 0.1667, 0.0703], ["Si", 0.1667, 0.5, 0.1127], ["Si", 0.3333, 0.8333, 0.1127], ["Si", 0.1667, 1.0, 0.1127], ["Si", 0.3333, 0.3333, 0.1127], ["Si", 0.5, 0.6667, 0.1127], ["Si", 0.5, 0.1667, 0.1127], ["Si", 0.6667, 0.5, 0.1127], ["Si", 0.8333, 0.8333, 0.1127], ["Si", 0.6667, 1.0, 0.1127], ["Si", 0.8333, 0.3333, 0.1127], ["Si", 0.0, 0.6667, 0.1127], ["Si", 0.0, 0.1667, 0.1127], ["C", 0.1667, 0.6667, 0.1268], ["C", 0.3333, 0.0, 0.1268], ["C", 0.1667, 0.1667, 0.1268], ["C", 0.3333, 0.5, 0.1268], ["C", 0.5, 0.8333, 0.1268], ["C", 0.5, 0.3333, 0.1268], ["C", 0.6667, 0.6667, 0.1268], ["C", 0.8333, 0.0, 0.1268], ["C", 0.6667, 0.1667, 0.1268], ["C", 0.8333, 0.5, 0.1268], ["C", 0.0, 0.8333, 0.1268], ["C", 0.0, 0.3333, 0.1268], ["Si", 0.1667, 0.6667, 0.1691], ["Si", 0.3333, 0.0, 0.1691], ["Si", 0.1667, 0.1667, 0.1691], ["Si", 0.3333, 0.5, 0.1691], ["Si", 0.5, 0.8333, 0.1691], ["Si", 0.5, 0.3333, 0.1691], ["Si", 0.6667, 0.6667, 0.1691], ["Si", 0.8333, 0.0, 0.1691], ["Si", 0.6667, 0.1667, 0.1691], ["Si", 0.8333, 0.5, 0.1691], ["Si", 0.0, 0.8333, 0.1691], ["Si", 0.0, 0.3333, 0.1691], ["C", 1.0, 0.5, 0.183], ["C", 0.1667, 0.8333, 0.183], ["C", 0.0, 0.0, 0.183], ["C", 0.1667, 0.3333, 0.183], ["C", 0.3333, 0.6667, 0.183], ["C", 0.3333, 0.1667, 0.183], ["C", 0.5, 0.5, 0.183], ["C", 0.6667, 0.8333, 0.183], ["C", 0.5, 1.0, 0.183], ["C", 0.6667, 0.3333, 0.183], ["C", 0.8333, 0.6667, 0.183], ["C", 0.8333, 0.1667, 0.183], ["Si", 1.0, 0.5, 0.2254], ["Si", 0.1667, 0.8333, 0.2254], ["Si", 0.0, 0.0, 0.2254], ["Si", 0.1667, 0.3333, 0.2254], ["Si", 0.3333, 0.6667, 0.2254], ["Si", 0.3333, 0.1667, 0.2254], ["Si", 0.5, 0.5, 0.2254], ["Si", 0.6667, 0.8333, 0.2254], ["Si", 0.5, 1.0, 0.2254], ["Si", 0.6667, 0.3333, 0.2254], ["Si", 0.8333, 0.6667, 0.2254], ["Si", 0.8333, 0.1667, 0.2254], ["C", 0.1667, 0.6667, 0.2395], ["C", 0.3333, 0.0, 0.2395], ["C", 0.1667, 0.1667, 0.2395], ["C", 0.3333, 0.5, 0.2395], ["C", 0.5, 0.8333, 0.2395], ["C", 0.5, 0.3333, 0.2395], ["C", 0.6667, 0.6667, 0.2395], ["C", 0.8333, 0.0, 0.2395], ["C", 0.6667, 0.1667, 0.2395], ["C", 0.8333, 0.5, 0.2395], ["C", 0.0, 0.8333, 0.2395], ["C", 0.0, 0.3333, 0.2395], ["H", 0.1667, 0.6667, 0.2635], ["H", 0.3333, 0.0, 0.2635], ["H", 0.1667, 0.1667, 0.2635], ["H", 0.3333, 0.5, 0.2635], ["H", 0.5, 0.8333, 0.2635], ["H", 0.5, 0.3333, 0.2635], ["H", 0.6667, 0.6667, 0.2635], ["H", 0.8333, 0.0, 0.2635], ["H", 0.6667, 0.1667, 0.2635], ["H", 0.8333, 0.5, 0.2635], ["H", 0.0, 0.8333, 0.2635], ["H", 0.0, 0.3333, 0.2635], ["O", 0.8777, 0.6104, 0.7125], ["O", 0.6301, 0.3052, 0.7158], ["O", 0.7247, 0.2127, 0.7687], ["Sm", 0.7448, 0.0032, 0.7495], ["O", 0.2426, 0.0918, 0.7574], ["O", 0.9391, 0.1943, 0.8531], ["O", 0.8013, 0.8255, 0.7546], ["Sm", 0.9935, 0.1879, 0.6845], ["O", 0.0429, 0.0255, 0.6527], ["Zr", 0.6411, 0.5425, 0.8623], ["N", 0.293, 0.7017, 0.8048], ["O", 0.5762, 0.6592, 0.8001], ["Zr", 0.2039, 0.2592, 0.7558], ["Sm", 0.5806, 0.55, 0.7564], ["O", 0.5028, 0.3352, 0.7736], ["O", 0.4993, 0.9062, 0.7545], ["N", 0.2934, 0.1531, 0.9547], ["O", 0.4914, 0.9964, 0.9608], ["N", 0.7176, 0.4097, 0.8542], ["O", 0.8267, 0.6609, 0.9658], ["O", 0.1629, 0.3337, 0.6504], ["N", 0.178, 0.2586, 0.8065], ["O", 0.8451, 0.1746, 0.6489], ["O", 0.7208, 0.0274, 0.7028], ["Sm", 0.2938, 0.7135, 0.8675], ["Zr", 0.8021, 0.7732, 0.8003], ["O", 0.9778, 0.9594, 0.9651], ["O", 0.3633, 0.6141, 0.911], ["O", 0.0031, 0.503, 0.6487], ["O", 0.3183, 0.679, 0.9645], ["N", 0.0179, 0.5359, 0.9618], ["Sm", 0.2365, 0.0679, 0.8095], ["Sm", 0.4856, 0.1404, 0.7533], ["N", 0.4853, 0.0152, 0.6565], ["O", 0.5235, 0.8461, 0.8528], ["O", 0.8392, 0.6699, 0.6499], ["Zr", 0.4818, 0.8164, 0.9326], ["Sm", 0.7586, 0.9656, 0.8655], ["Zr", 0.1674, 0.2558, 0.8589], ["Sm", 0.9411, 0.4241, 0.8616], ["O", 0.9111, 0.3732, 0.9105], ["Zr", 0.1497, 0.4984, 0.936], ["O", 0.9854, 0.1739, 0.7545], ["N", 0.0654, 0.6904, 0.857], ["Sm", 0.301, 0.6822, 0.7531], ["O", 0.2066, 0.2779, 0.7091], ["N", 0.1742, 0.363, 0.9615], ["O", 0.4543, 0.0841, 0.8035], ["Sm", 0.5143, 0.8435, 0.68], ["O", 0.912, 0.9696, 0.8998], ["N", 0.6389, 0.8291, 0.9613], ["O", 0.2951, 0.6599, 0.7042], ["O", 0.0128, 0.7886, 0.9163], ["Sm", 0.5089, 0.9069, 0.8074], ["O", 0.4933, 0.4869, 0.6499], ["Sm", 0.0029, 0.8015, 0.7433], ["O", 0.9312, 0.3488, 0.704], ["Zr", 0.0155, 0.8465, 0.8722], ["Sm", 0.7004, 0.2084, 0.6796], ["O", 0.7619, 0.9796, 0.8052], ["O", 0.1914, 0.3081, 0.9026], ["O", 0.5418, 0.575, 0.7092], ["O", 0.3213, 0.8445, 0.9098], ["O", 0.344, 0.6631, 0.6495], ["Sm", 0.9404, 0.2131, 0.8028], ["Sm", 0.2489, 0.0168, 0.6712], ["Sm", 0.42, 0.4337, 0.9229], ["N", 0.7936, 0.5855, 0.7851], ["Sm", 0.0733, 0.1494, 0.937], ["Sm", 0.0853, 0.646, 0.6852], ["Sm", 0.7151, 0.1737, 0.9343], ["Sm", 0.8474, 0.5339, 0.9306], ["O", 0.6616, 0.8299, 0.6505], ["O", 0.1621, 0.8181, 0.6486], ["O", 0.6851, 0.3374, 0.9604], ["Sm", 0.7951, 0.7988, 0.9339], ["O", 0.1664, 0.8774, 0.7077], ["O", 0.5042, 0.512, 0.9643], ["O", 0.0758, 0.6372, 0.754], ["O", 0.6485, 0.9834, 0.9069], ["O", 0.181, 0.4773, 0.8533], ["Sm", 0.6832, 0.5259, 0.6812], ["Sm", 0.6814, 0.3513, 0.806], ["O", 0.6675, 0.3511, 0.6494], ["O", 0.3315, 0.4876, 0.7615], ["Sm", 0.8575, 0.4232, 0.7406], ["O", 0.8086, 0.7742, 0.849], ["N", 0.6648, 0.5762, 0.9063], ["Sm", 0.0548, 0.6543, 0.8057], ["O", 0.038, 0.8597, 0.7961], ["O", 0.8633, 0.1617, 0.9632], ["Sm", 0.2239, 0.9197, 0.9417], ["O", 0.9239, 0.4089, 0.81], ["Sm", 0.3358, 0.4876, 0.6831], ["N", 0.1584, 0.0545, 0.8575], ["O", 0.4165, 0.4262, 0.8552], ["Sm", 0.3416, 0.5148, 0.814]]}, "structure_after_r2scan": {"lattice_angstrom": [[9.228, 5.328, 0.0], [-9.228, 5.328, 0.0], [0.0, 0.0, 44.683]], "sites_fractional": [["Si", 0.994, 0.4944, 0.6126], ["Si", 0.1609, 0.8249, 0.6122], ["Si", 0.0052, 0.9983, 0.6153], ["Si", 0.1655, 0.335, 0.6135], ["Si", 0.3328, 0.6653, 0.6136], ["Si", 0.3338, 0.1687, 0.6035], ["Si", 0.4982, 0.5001, 0.6131], ["Si", 0.6659, 0.8304, 0.6145], ["Si", 0.5003, 0.004, 0.6177], ["Si", 0.6686, 0.3382, 0.6123], ["Si", 0.8357, 0.6686, 0.6128], ["Si", 0.8385, 0.1646, 0.6122], ["C", 0.165, 0.6624, 0.5989], ["C", 0.3321, 0.9987, 0.6003], ["C", 0.1659, 0.1679, 0.5989], ["C", 0.3327, 0.4993, 0.5991], ["C", 0.4997, 0.8365, 0.6006], ["C", 0.5008, 0.3347, 0.598], ["C", 0.6658, 0.665, 0.5993], ["C", 0.8363, 0.9962, 0.6], ["C", 0.6679, 0.1676, 0.6007], ["C", 0.8324, 0.5011, 0.5979], ["C", 0.0014, 0.8344, 0.5987], ["C", 0.0008, 0.3321, 0.5982], ["Si", 0.1658, 0.6652, 0.5571], ["Si", 0.3334, 0.999, 0.5564], ["Si", 0.1654, 0.1668, 0.556], ["Si", 0.333, 0.5004, 0.5572], ["Si", 0.5005, 0.8346, 0.5581], ["Si", 0.5009, 0.3346, 0.5556], ["Si", 0.6662, 0.6666, 0.5573], ["Si", 0.8338, 0.9982, 0.5577], ["Si", 0.6671, 0.1662, 0.5578], ["Si", 0.8335, 0.5002, 0.5567], ["Si", 0.9993, 0.8332, 0.557], ["Si", 0.0005, 0.3337, 0.5568], ["C", 0.1667, 0.5, 0.543], ["C", 0.3333, 0.8333, 0.543], ["C", 0.1667, 1.0, 0.543], ["C", 0.3333, 0.3333, 0.543], ["C", 0.5, 0.6667, 0.543], ["C", 0.5, 0.1667, 0.543], ["C", 0.6667, 0.5, 0.543], ["C", 0.8333, 0.8333, 0.543], ["C", 0.6667, 1.0, 0.543], ["C", 0.8333, 0.3333, 0.543], ["C", 0.0, 0.6667, 0.543], ["C", 0.0, 0.1667, 0.543], ["Si", 0.1667, 0.5, 0.5006], ["Si", 0.3333, 0.8333, 0.5006], ["Si", 0.1667, 1.0, 0.5006], ["Si", 0.3333, 0.3333, 0.5006], ["Si", 0.5, 0.6667, 0.5006], ["Si", 0.5, 0.1667, 0.5006], ["Si", 0.6667, 0.5, 0.5006], ["Si", 0.8333, 0.8333, 0.5006], ["Si", 0.6667, 1.0, 0.5006], ["Si", 0.8333, 0.3333, 0.5006], ["Si", 0.0, 0.6667, 0.5006], ["Si", 0.0, 0.1667, 0.5006], ["C", 0.1667, 0.6667, 0.4865], ["C", 0.3333, 0.0, 0.4865], ["C", 0.1667, 0.1667, 0.4865], ["C", 0.3333, 0.5, 0.4865], ["C", 0.5, 0.8333, 0.4865], ["C", 0.5, 0.3333, 0.4865], ["C", 0.6667, 0.6667, 0.4865], ["C", 0.8333, 0.0, 0.4865], ["C", 0.6667, 0.1667, 0.4865], ["C", 0.8333, 0.5, 0.4865], ["C", 0.0, 0.8333, 0.4865], ["C", 0.0, 0.3333, 0.4865], ["Si", 0.1667, 0.6667, 0.4442], ["Si", 0.3333, 0.0, 0.4442], ["Si", 0.1667, 0.1667, 0.4442], ["Si", 0.3333, 0.5, 0.4442], ["Si", 0.5, 0.8333, 0.4442], ["Si", 0.5, 0.3333, 0.4442], ["Si", 0.6667, 0.6667, 0.4442], ["Si", 0.8333, 0.0, 0.4442], ["Si", 0.6667, 0.1667, 0.4442], ["Si", 0.8333, 0.5, 0.4442], ["Si", 0.0, 0.8333, 0.4442], ["Si", 0.0, 0.3333, 0.4442], ["C", 1.0, 0.5, 0.4303], ["C", 0.1667, 0.8333, 0.4303], ["C", 0.0, 0.0, 0.4303], ["C", 0.1667, 0.3333, 0.4303], ["C", 0.3333, 0.6667, 0.4303], ["C", 0.3333, 0.1667, 0.4303], ["C", 0.5, 0.5, 0.4303], ["C", 0.6667, 0.8333, 0.4303], ["C", 0.5, 1.0, 0.4303], ["C", 0.6667, 0.3333, 0.4303], ["C", 0.8333, 0.6667, 0.4303], ["C", 0.8333, 0.1667, 0.4303], ["Si", 1.0, 0.5, 0.3879], ["Si", 0.1667, 0.8333, 0.3879], ["Si", 0.0, 0.0, 0.3879], ["Si", 0.1667, 0.3333, 0.3879], ["Si", 0.3333, 0.6667, 0.3879], ["Si", 0.3333, 0.1667, 0.3879], ["Si", 0.5, 0.5, 0.3879], ["Si", 0.6667, 0.8333, 0.3879], ["Si", 0.5, 1.0, 0.3879], ["Si", 0.6667, 0.3333, 0.3879], ["Si", 0.8333, 0.6667, 0.3879], ["Si", 0.8333, 0.1667, 0.3879], ["C", 0.1667, 0.6667, 0.3738], ["C", 0.3333, 0.0, 0.3738], ["C", 0.1667, 0.1667, 0.3738], ["C", 0.3333, 0.5, 0.3738], ["C", 0.5, 0.8333, 0.3738], ["C", 0.5, 0.3333, 0.3738], ["C", 0.6667, 0.6667, 0.3738], ["C", 0.8333, 0.0, 0.3738], ["C", 0.6667, 0.1667, 0.3738], ["C", 0.8333, 0.5, 0.3738], ["C", 0.0, 0.8333, 0.3738], ["C", 0.0, 0.3333, 0.3738], ["H", 0.1667, 0.6667, 0.3498], ["H", 0.3333, 0.0, 0.3498], ["H", 0.1667, 0.1667, 0.3498], ["H", 0.3333, 0.5, 0.3498], ["H", 0.5, 0.8333, 0.3498], ["H", 0.5, 0.3333, 0.3498], ["H", 0.6667, 0.6667, 0.3498], ["H", 0.8333, 0.0, 0.3498], ["H", 0.6667, 0.1667, 0.3498], ["H", 0.8333, 0.5, 0.3498], ["H", 0.0, 0.8333, 0.3498], ["H", 0.0, 0.3333, 0.3498], ["Si", 0.003, 0.5045, 0.9999], ["Si", 0.1649, 0.8292, 0.0106], ["Si", 0.9995, 0.9983, 0.9998], ["Si", 0.1682, 0.3358, 0.9993], ["Si", 0.3351, 0.6695, 0.0019], ["Si", 0.3344, 0.1718, 0.995], ["Si", 0.5034, 0.505, 0.0002], ["Si", 0.6633, 0.8323, 0.9996], ["Si", 0.5021, 0.9978, 0.9994], ["Si", 0.67, 0.3358, 0.9986], ["Si", 0.8313, 0.6614, 0.0023], ["Si", 0.835, 0.1662, 0.9997], ["C", 0.1683, 0.6654, 0.0166], ["C", 0.3333, 0.001, 0.0119], ["C", 0.1676, 0.1666, 0.0127], ["C", 0.3344, 0.5019, 0.0144], ["C", 0.4997, 0.835, 0.0152], ["C", 0.5011, 0.3335, 0.0125], ["C", 0.6689, 0.669, 0.0151], ["C", 0.8339, 0.9994, 0.0139], ["C", 0.6664, 0.1663, 0.013], ["C", 0.8341, 0.4977, 0.0149], ["C", 0.999, 0.8322, 0.0152], ["C", 0.0003, 0.3346, 0.0136], ["Si", 0.1667, 0.6653, 0.0582], ["Si", 0.3339, 0.0011, 0.0567], ["Si", 0.1671, 0.1676, 0.0553], ["Si", 0.3337, 0.5001, 0.0562], ["Si", 0.5007, 0.8337, 0.0566], ["Si", 0.4997, 0.3333, 0.0552], ["Si", 0.6665, 0.6667, 0.0565], ["Si", 0.8336, 0.0003, 0.0559], ["Si", 0.667, 0.1665, 0.0557], ["Si", 0.8324, 0.4982, 0.0565], ["Si", 0.9988, 0.8331, 0.0578], ["Si", 0.9996, 0.3331, 0.0558], ["C", 0.1667, 0.5, 0.0703], ["C", 0.3333, 0.8333, 0.0703], ["C", 0.1667, 1.0, 0.0703], ["C", 0.3333, 0.3333, 0.0703], ["C", 0.5, 0.6667, 0.0703], ["C", 0.5, 0.1667, 0.0703], ["C", 0.6667, 0.5, 0.0703], ["C", 0.8333, 0.8333, 0.0703], ["C", 0.6667, 1.0, 0.0703], ["C", 0.8333, 0.3333, 0.0703], ["C", 0.0, 0.6667, 0.0703], ["C", 0.0, 0.1667, 0.0703], ["Si", 0.1667, 0.5, 0.1127], ["Si", 0.3333, 0.8333, 0.1127], ["Si", 0.1667, 1.0, 0.1127], ["Si", 0.3333, 0.3333, 0.1127], ["Si", 0.5, 0.6667, 0.1127], ["Si", 0.5, 0.1667, 0.1127], ["Si", 0.6667, 0.5, 0.1127], ["Si", 0.8333, 0.8333, 0.1127], ["Si", 0.6667, 1.0, 0.1127], ["Si", 0.8333, 0.3333, 0.1127], ["Si", 0.0, 0.6667, 0.1127], ["Si", 0.0, 0.1667, 0.1127], ["C", 0.1667, 0.6667, 0.1268], ["C", 0.3333, 0.0, 0.1268], ["C", 0.1667, 0.1667, 0.1268], ["C", 0.3333, 0.5, 0.1268], ["C", 0.5, 0.8333, 0.1268], ["C", 0.5, 0.3333, 0.1268], ["C", 0.6667, 0.6667, 0.1268], ["C", 0.8333, 0.0, 0.1268], ["C", 0.6667, 0.1667, 0.1268], ["C", 0.8333, 0.5, 0.1268], ["C", 0.0, 0.8333, 0.1268], ["C", 0.0, 0.3333, 0.1268], ["Si", 0.1667, 0.6667, 0.1691], ["Si", 0.3333, 0.0, 0.1691], ["Si", 0.1667, 0.1667, 0.1691], ["Si", 0.3333, 0.5, 0.1691], ["Si", 0.5, 0.8333, 0.1691], ["Si", 0.5, 0.3333, 0.1691], ["Si", 0.6667, 0.6667, 0.1691], ["Si", 0.8333, 0.0, 0.1691], ["Si", 0.6667, 0.1667, 0.1691], ["Si", 0.8333, 0.5, 0.1691], ["Si", 0.0, 0.8333, 0.1691], ["Si", 0.0, 0.3333, 0.1691], ["C", 1.0, 0.5, 0.183], ["C", 0.1667, 0.8333, 0.183], ["C", 0.0, 0.0, 0.183], ["C", 0.1667, 0.3333, 0.183], ["C", 0.3333, 0.6667, 0.183], ["C", 0.3333, 0.1667, 0.183], ["C", 0.5, 0.5, 0.183], ["C", 0.6667, 0.8333, 0.183], ["C", 0.5, 1.0, 0.183], ["C", 0.6667, 0.3333, 0.183], ["C", 0.8333, 0.6667, 0.183], ["C", 0.8333, 0.1667, 0.183], ["Si", 1.0, 0.5, 0.2254], ["Si", 0.1667, 0.8333, 0.2254], ["Si", 0.0, 0.0, 0.2254], ["Si", 0.1667, 0.3333, 0.2254], ["Si", 0.3333, 0.6667, 0.2254], ["Si", 0.3333, 0.1667, 0.2254], ["Si", 0.5, 0.5, 0.2254], ["Si", 0.6667, 0.8333, 0.2254], ["Si", 0.5, 1.0, 0.2254], ["Si", 0.6667, 0.3333, 0.2254], ["Si", 0.8333, 0.6667, 0.2254], ["Si", 0.8333, 0.1667, 0.2254], ["C", 0.1667, 0.6667, 0.2395], ["C", 0.3333, 0.0, 0.2395], ["C", 0.1667, 0.1667, 0.2395], ["C", 0.3333, 0.5, 0.2395], ["C", 0.5, 0.8333, 0.2395], ["C", 0.5, 0.3333, 0.2395], ["C", 0.6667, 0.6667, 0.2395], ["C", 0.8333, 0.0, 0.2395], ["C", 0.6667, 0.1667, 0.2395], ["C", 0.8333, 0.5, 0.2395], ["C", 0.0, 0.8333, 0.2395], ["C", 0.0, 0.3333, 0.2395], ["H", 0.1667, 0.6667, 0.2635], ["H", 0.3333, 0.0, 0.2635], ["H", 0.1667, 0.1667, 0.2635], ["H", 0.3333, 0.5, 0.2635], ["H", 0.5, 0.8333, 0.2635], ["H", 0.5, 0.3333, 0.2635], ["H", 0.6667, 0.6667, 0.2635], ["H", 0.8333, 0.0, 0.2635], ["H", 0.6667, 0.1667, 0.2635], ["H", 0.8333, 0.5, 0.2635], ["H", 0.0, 0.8333, 0.2635], ["H", 0.0, 0.3333, 0.2635], ["O", 0.8923, 0.6082, 0.7123], ["O", 0.6405, 0.3038, 0.7171], ["O", 0.7297, 0.1833, 0.7681], ["Sm", 0.7503, 0.9796, 0.7481], ["O", 0.2283, 0.0418, 0.7581], ["O", 0.957, 0.1738, 0.854], ["O", 0.8109, 0.8016, 0.7552], ["Sm", 0.994, 0.162, 0.6856], ["O", 0.0445, 0.018, 0.6515], ["Zr", 0.6467, 0.5046, 0.8645], ["N", 0.2904, 0.69, 0.8077], ["O", 0.5706, 0.6691, 0.7942], ["Zr", 0.2266, 0.2332, 0.755], ["Sm", 0.5798, 0.531, 0.755], ["O", 0.4584, 0.2973, 0.7687], ["O", 0.4996, 0.8888, 0.7509], ["N", 0.3334, 0.1613, 0.9568], ["O", 0.4934, 0.9906, 0.962], ["N", 0.7124, 0.3563, 0.8605], ["O", 0.8403, 0.6579, 0.9664], ["O", 0.1615, 0.3249, 0.65], ["N", 0.1899, 0.2328, 0.8067], ["O", 0.8531, 0.1624, 0.6481], ["O", 0.7355, 0.0254, 0.7017], ["Sm", 0.2962, 0.7016, 0.8682], ["Zr", 0.7975, 0.7495, 0.8012], ["O", 0.9926, 0.9744, 0.9635], ["O", 0.3565, 0.6129, 0.9118], ["O", 0.976, 0.4801, 0.6482], ["O", 0.323, 0.6815, 0.9654], ["N", 0.0338, 0.5416, 0.9631], ["Sm", 0.2422, 0.0389, 0.8105], ["Sm", 0.4835, 0.1104, 0.7496], ["N", 0.4893, 0.0174, 0.6563], ["O", 0.5278, 0.8316, 0.8536], ["O", 0.8488, 0.6782, 0.6485], ["Zr", 0.4848, 0.8116, 0.9336], ["Sm", 0.7649, 0.9426, 0.8637], ["Zr", 0.1828, 0.235, 0.859], ["Sm", 0.9494, 0.3906, 0.8638], ["O", 0.9455, 0.3518, 0.9146], ["Zr", 0.162, 0.494, 0.9379], ["O", 0.0031, 0.1478, 0.7515], ["N", 0.0516, 0.6558, 0.8618], ["Sm", 0.3003, 0.6625, 0.7536], ["O", 0.2321, 0.2347, 0.7069], ["N", 0.1751, 0.3456, 0.961], ["O", 0.4686, 0.071, 0.8021], ["Sm", 0.5117, 0.8362, 0.6817], ["O", 0.9112, 0.9353, 0.8988], ["N", 0.6398, 0.8265, 0.9624], ["O", 0.2915, 0.642, 0.7047], ["O", 0.0208, 0.776, 0.9177], ["Sm", 0.5191, 0.8846, 0.8065], ["O", 0.4915, 0.4839, 0.6493], ["Sm", 0.0289, 0.8104, 0.744], ["O", 0.9542, 0.3472, 0.7042], ["Zr", 0.0134, 0.8262, 0.8739], ["Sm", 0.718, 0.2182, 0.677], ["O", 0.7778, 0.9562, 0.8079], ["O", 0.1917, 0.278, 0.9027], ["O", 0.5506, 0.5928, 0.7085], ["O", 0.35, 0.872, 0.91], ["O", 0.3298, 0.6566, 0.6499], ["Sm", 0.954, 0.1907, 0.8012], ["Sm", 0.2657, 0.0302, 0.6722], ["Sm", 0.4088, 0.3737, 0.9287], ["N", 0.7647, 0.5466, 0.7912], ["Sm", 0.9985, 0.1386, 0.9309], ["Sm", 0.0949, 0.6387, 0.683], ["Sm", 0.6784, 0.1675, 0.9304], ["Sm", 0.869, 0.5295, 0.9293], ["O", 0.6589, 0.821, 0.6504], ["O", 0.1629, 0.8215, 0.6484], ["O", 0.6883, 0.3405, 0.9618], ["Sm", 0.7749, 0.7676, 0.9342], ["O", 0.2101, 0.8827, 0.7081], ["O", 0.5119, 0.5203, 0.9646], ["O", 0.0747, 0.6263, 0.7565], ["O", 0.6714, 0.9738, 0.9094], ["O", 0.1946, 0.456, 0.8535], ["Sm", 0.6947, 0.5375, 0.6806], ["Sm", 0.6723, 0.3094, 0.8092], ["O", 0.6576, 0.3507, 0.6484], ["O", 0.3228, 0.4604, 0.7597], ["Sm", 0.8664, 0.4101, 0.7415], ["O", 0.8007, 0.739, 0.85], ["N", 0.6618, 0.543, 0.9074], ["Sm", 0.0443, 0.6287, 0.8086], ["O", 0.0256, 0.8325, 0.7985], ["O", 0.834, 0.1615, 0.963], ["Sm", 0.231, 0.9228, 0.9431], ["O", 0.9185, 0.3793, 0.8109], ["Sm", 0.3318, 0.4714, 0.6841], ["N", 0.1648, 0.029, 0.8595], ["O", 0.4281, 0.3956, 0.8537], ["Sm", 0.3491, 0.4943, 0.8141]]}, "definitions": "The barrier for holes is the channel's valence edge less the insulator's, and that for electrons is the insulator's conduction edge less the channel's. By our own rule, the glass's valence edge passes over one filled level for every 20 anions, which in oxides usually puts it 0.2 to 0.7 eV under the highest, and with nitrogen can put it further. Its conduction edge passes over up to as many empty levels that are spread over fewer than ten atoms.", "run_times": ["r²SCAN and HSE06 on the channel's crystal in our DFT code (8 atoms): 8 s on 16 vCPUs (Intel Xeon).", "melt, quench and vibrations of the glass with PET-MAD, 6 runs (98 atoms): 1,745 to 1,805 s each on 4 vCPUs (AMD EPYC).", "r²SCAN relaxation of the glass in our DFT code, 6 runs (98 atoms): 233 to 670 s each on 16 vCPUs (Intel Xeon).", "levels of the glass in our DFT code, once with HSE06 and twice with dielectric-dependent PBE0, 6 runs (98 atoms): 422 to 755 s each on 16 vCPUs (Intel Xeon).", "melt and quench of the insulator on the channel with PET-MAD, 10 runs (265 atoms): 437 to 1,484 s each on 16 vCPUs (AMD EPYC, Intel Xeon).", "r²SCAN relaxation of the stack in our DFT code, 10 runs (361 atoms): 215 to 833 s each on 16 vCPUs (Intel Xeon)."]}